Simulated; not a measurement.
{"formula": "Ag5ClF4", "space_group": "I4/m", "property": "relaxed structure and formation energy", "method": {"name": "r²SCAN", "program": "dft", "known_error": "On oxides and halides in our tests, it missed measured formation enthalpies by 0.07 eV per atom and volumes by 1% on average. Its competing phases and elements may have used any of our builds. Put on one zero, their energies agreed within 0.13 meV per atom in nine of ten, but about one magnetic run in fifty ended in another state."}, "notes": ["The hull is built from a list of measured and predicted phases of these elements, in the same method. Most of those were relaxed by a learned potential and then loosely by DFT, which in a few left the potential's cell as it was.", "In our tests the cohesive energies of 22 transition metals missed by 0.4 eV per atom on average, and a compound carries its elements' errors in proportion.", "A label such as Ag1 counts that element's sites, in the structure's order.", "The formation energy is relative to fcc Ag, Cl₂ molecules and F₂ molecules.", "Our list of phases has no other structure of this formula, so none was compared.", "r²SCAN puts Cu's and Ag's filled d levels too high, so such a compound's gap is typically 1 to 2 eV too narrow, and can close."], "caution": "Some of these results are doubtful; see the notes after them.", "values": {"formation_energy_eV_per_atom": -1.049, "energy_above_hull_meV_per_atom": 7, "cohesive_energy_eV_per_atom": 2.97, "band_gap_eV": 0.37, "gap_is_direct": false, "least_direct_gap_eV": 0.75, "density_g_per_cm3": 6.79, "volume_Å3_per_atom": 15.91, "magnetic_order": "none", "dimensions_of_bonding": 3, "is_polar": false, "nearest_neighbours_Å": {"Ag–F": 2.37, "Ag–Cl": 2.54}, "neighbours": {"Ag1": "2 Cl at 2.54 Å and 4 F at 2.54 Å [AgCl₂F₄ octahedron]", "Ag2": "5 F at 2.37 to 2.54 Å and 1 Cl at 2.72 Å [AgF₅Cl octahedron, angles 83 to 97°]", "Cl": "6 Ag (2 at 2.54 and 4 at 2.72 Å)", "F": "6 Ag at 2.37 to 2.54 Å"}, "shortest_distances_of_other_pairs_Å": {"Ag–Ag": 3.26}, "lowest_mixture_of_other_formulas": [{"formula": "AgF", "space_group": "P6_3/mmc", "share_of_atoms": 0.8, "formation_energy_eV_per_atom": -1.159, "structure_is_from": "our own calculations"}, {"formula": "AgCl", "space_group": "Fm-3m", "share_of_atoms": 0.2, "formation_energy_eV_per_atom": -0.642, "structure_is_from": "the Materials Project"}], "energy_above_that_mixture_meV_per_atom": 7}, "structure": {"cell": {"a": 7.919, "c": 5.074}, "sites": [["Ag", "2a", 0, 0, 0], ["Ag", "8h", 0.1745, 0.3914, 0], ["Cl", "2b", 0, 0, 0.5], ["F", "8h", 0.1102, 0.6991, 0]], "relaxed_in": "r²SCAN", "before_relaxation": {"source": "a calculated one from the Alexandria database", "space_group": "I4/m", "cell": {"a": 8.056, "c": 5.207}, "sites": [["Ag", "2a", 0, 0, 0], ["Ag", "8h", 0.1823, 0.389, 0], ["Cl", "2b", 0, 0, 0.5], ["F", "8h", 0.1021, 0.6963, 0]]}}, "notes_on_the_results": {"notes": ["DFT reaches this structure both by itself and after a learned potential has taken the relaxation's first steps. No distortion of lower symmetry was looked for, except any that an order of spins or orbitals brings, so the crystal may be unstable against one.", "With a gap as narrow as this crystal's, r²SCAN can put the wrong valley lowest, as it does in Ge.", "Through its 2 Cl and 4 F, Ag1 shares edges with 12 Ag, and corners with 6 Ag (Ag–F/Cl–Ag 172 to 180°). Through its 1 Cl and 5 F, Ag2 shares edges with 12 Ag, and corners with 6 Ag (Ag–F/Cl–Ag 171 to 180°).", "The AgF in the mixture lies 20 meV per atom below a measured form, which is in space group Fm-3m (COD 9008598).", "No lower state came from starting with parallel or opposed spins.", "The band gap is indirect, from the zone-boundary point k = (0.5, 0, 0.5) to Γ. The least direct gap lies at Γ. Here k is in the reciprocal axes of the conventional cell."]}, "run_times": {"relaxation_and_ground_state": ["The learned potential PET-MAD, first guess at the structure, which DFT may not use (10 atoms): 11 s on 4 vCPUs (Intel Xeon).", "r²SCAN single point, 7 runs (10 atoms): from 4 s (96 k-points, light settings) to 10 s (96 k-points, spin-polarised, light settings) on 4 vCPUs (AMD EPYC), summing to 47 s.", "r²SCAN single point (20 atoms, 96 k-points, spin-polarised, light settings): 17 s on 16 vCPUs (AMD EPYC).", "r²SCAN relaxation, 2 runs (10 atoms): 5 s (48 k-points, 4 steps) and 8 s (108 k-points, 6 steps) on 4 vCPUs (AMD EPYC).", "r²SCAN single point with band energies, 2 runs (10 atoms, 160 k-points): 17 s (bands at 112 k-points) and 18 s (bands at 45 k-points) on 4 vCPUs.", "Together these used 12 vCPU-minutes."]}}